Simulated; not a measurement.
{"formula": "Ba3CrN3", "space_group": "P6_3/m", "property": "surface energy and work function", "of": {"face": "(1 0 -1 0)", "termination": "Ba, with N at 0.41 Å beneath it as cut"}, "method": {"name": "r²SCAN on a slab", "program": "dft", "known_error": "In our r²SCAN tests, work functions were 0.2 eV too low on average and up to 0.7 (37 faces of 16 crystals), and five elements' mean surface energies within 21% of measurement; compounds' are untested."}, "notes": ["The surface stress is rough: in our test on one face of a metal, it went from 0.8 to 1.9 N/m with the mesh and the thickness.", "The cut breaks 13.2 Ba–N (2.88 to 3.32 Å) bonds per nm², for the two new faces together.", "The slab is bare and stoichiometric. A learned potential (PET-OMat) chose its cut and starting positions, from which r²SCAN relaxed it. A reconstruction may have been missed, and no other thickness was tried."], "caution": "The crystal's structure or ground state is in some doubt; see the notes after the results.", "values": {"surface_energy_J_per_m2": 0.67, "work_function_eV": 2.32, "tensile_surface_stress_averaged_over_directions_N_per_m": 0.9, "outer_atoms_move_out_from_slab_middle_A": {"Ba": -0.04}}, "structure": {"cell": {"a": 8.345, "c": 5.44}, "sites": [["Ba", "6h", 0.3616, 0.0794, 0.25], ["Cr", "2c", "1/3", "2/3", 0.25], ["N", "6h", 0.1354, 0.6801, 0.25]], "relaxed_in": "r²SCAN", "starting_structure": "a calculated one from the Materials Project", "slab": {"atoms": 28, "thickness_A": 14.5, "surface_cell": {"a": 5.44, "b": 8.34, "gamma": 90.0}}}, "ground_state": {"method": "r²SCAN", "program": "dft", "energy_above_hull_meV_per_atom": 0, "magnetic_order": "none"}, "notes_on_the_results": {"notes": ["The remaining notes are on the crystal's structure and ground state.", "The ground state's bands, in r²SCAN, touch or overlap only slightly, and that functional can close a real gap."]}, "run_times": {"this_property": ["The learned potential PET-OMat, first guess at the structure, which DFT may not use (14 atoms): 12 s on 4 vCPUs (AMD EPYC).", "The learned potential PET-OMat, screening and relaxations of candidate slabs, 3 runs (at most 112 atoms): from 72 s (1 face) to 10 min (13 faces) on 16 vCPUs (AMD EPYC), summing to 14 min.", "r²SCAN relaxation in a fixed cell, 3 runs (cell with vacuum): from 18 s (28 atoms, 25 k-points, 5 steps) to 74 s (42 atoms, 20 k-points, 6 steps) on 16 vCPUs (AMD EPYC), summing to 2.2 min.", "r²SCAN single point, 6 runs: from 14 s (14 atoms, 588 k-points) to 65 s (42 atoms, 42 k-points, cell with vacuum) on 16 vCPUs (AMD EPYC), summing to 3.6 min.", "r²SCAN single point with band energies (28 atoms, 49 k-points, bands at 8 k-points, cell with vacuum): 26 s on 16 vCPUs (AMD EPYC).", "Together these used 5.3 vCPU-hours.", "These runs were for 3 cuts of its faces together."]}}